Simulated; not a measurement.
{"formula": "InVO4", "space_group": "C2/m", "property": "a calculation that gave no result", "of": {"calculation": "band gap's change with temperature"}, "method": {"name": "the non-adiabatic theory of Allen, Heine and Cardona, with r²SCAN's electrons and harmonic phonons from displaced atoms in a supercell", "program": "VASP 6.6.1, and our DFT code for the ground state and the response to a field"}, "notes": ["The remaining notes are on the crystal's structure and ground state.", "A real form can lie above another if it is made at high pressure or temperature. DFT can also misrank two forms, as r²SCAN puts rutile above anatase, and hcp Co above bcc.", "In our tests on thirteen oxides of pentavalent V, the gap in r²SCAN was from 13% narrower than the measured one to 30% wider, and more often wider."], "structure": {"cell": {"a": 10.305, "b": 9.43, "c": 7.059, "beta": 104.82}, "sites": [["In", "4g", 0, 0.1875, 0], ["In", "4i", 0.2111, 0, 0.3684], ["V", "4h", 0, 0.252, 0.5], ["V", "4i", 0.2732, 0, 0.9051], ["O", "4i", 0.1412, 0, 0.0388], ["O", "4i", 0.2067, 0, 0.6622], ["O", "8j", 0.048, 0.1554, 0.313], ["O", "8j", 0.1324, 0.3498, 0.6078], ["O", "8j", 0.1402, 0.3512, 0.0269]], "relaxed_in": "r²SCAN", "starting_structure": "a calculated one from the Materials Project"}, "ground_state": {"method": "r²SCAN", "program": "our DFT code", "energy_above_hull_meV_per_atom": 24, "magnetic_order": "none"}, "notes_on_the_results": {"notes": ["In r²SCAN it has an imaginary phonon, of 8i meV, away from Γ, so there are no harmonic vibrations to average over. So soft a mode depends on the functional and the meshes, and needn't mean that the crystal distorts. That phonon's wave vector is (1, 0, −0.5), in the reciprocal axes of the cell that is given.", "The remaining notes are on the crystal's structure and ground state.", "The crystal lies 24 meV per atom above another structure of this formula, a measured one (COD 2106117) in space group Cmcm."]}, "run_times": {"this_calculation": ["Our DFT code, r²SCAN single point (24 atoms, 36 k-points): 17 s on 4 vCPUs (AMD EPYC).", "Our DFT code, r²SCAN DFPT permittivity and Born charges with their ground state (24 atoms, 36 k-points, further k-points of its own for the field's response): 16 s on 16 vCPUs (AMD EPYC).", "The learned potential PET-OMAD, relaxation, and quasi-harmonic phonons in supercells (24-atom unit cell): 3.6 min on 16 vCPUs (AMD EPYC)."]}}